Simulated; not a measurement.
{"formula": "Ca4Bi2O", "space_group": "I4/mmm", "property": "point defect", "of": {"defect": "O on Bi's site"}, "method": {"name": "HSE06 supercell at one k-point, with the atoms held where r²SCAN+rVV10 left them after a search in PBEsol, and corrected for its size", "program": "VASP 6.6.1, with our DFT code for the band gap and the permittivities, and pydefect 0.10.1 for the correction", "known_error": "This sort of defect wasn't checked systematically, but donors' levels deeper than 0.1 eV were 0.3 eV from measured ones on average, and anion vacancies' 0.5 eV."}, "notes": ["Charges from +1 to −1 were calculated, in a supercell of 49 atoms whose images lie 10.5 Å apart. There, at one mean-value k-point, away from Γ, VASP relaxed nine defect structures with PBEsol, and then, with r²SCAN+rVV10, the best at each charge that the defect held. A relaxation stops, often at its first step in the second functional, once it is predicted to gain under 4 meV more in the first or 8 meV in the second, and that gain is counted. One that runs out of steps may have up to 50 meV left. The size correction (after Kumagai and Oba) uses a static permittivity of 18 to 44 by axis.", "Only the nearest neighbours are listed, so longer bonds may be left out.", "The remaining notes are on the crystal's structure and ground state.", "Without spin–orbit coupling, the gap in r²SCAN+rVV10 of a compound of Pb, Bi or Po can be far wider than the real one, as it is in PbTe and Bi₂Te₃.", "With spin–orbit coupling a gap in r²SCAN+rVV10 is usually too narrow, so it needn't be nearer the real one than the gap without."], "structure": {"cell": {"a": 4.715, "c": 16.432}, "sites": [["Ca", "4c", 0, 0.5, 0], ["Ca", "4e", 0, 0, 0.1632], ["Bi", "4e", 0, 0, 0.3594], ["O", "2a", 0, 0, 0]], "relaxed_in": "r²SCAN+rVV10", "starting_structure": "a calculated one from the Materials Project"}, "values": {"host_band_gap_eV": 1.43, "stable_charges": [1, -1], "further_charges_may_be_stable": true, "transition_levels": [{"charges": "+1/-1", "above_valence_band_eV": 1.16, "below_conduction_band_eV": 0.26}]}, "ground_state": {"method": "r²SCAN+rVV10", "program": "our DFT code", "energy_above_hull_meV_per_atom": 0, "magnetic_order": "none"}, "notes_on_the_results": {"notes": ["VASP then ran HSE06 on three of the defect's structures and on the perfect cell, with the atoms held. Those are the states that were stable in r²SCAN or might become so, and the hybrid hasn't tested any other charge. The valence-band top is the perfect cell's highest level, moved by r²SCAN's step from its k-point to the true top, and the gap of 1.4 eV is HSE06's by our DFT code. These values leave out spin–orbit coupling, which narrows the ground state's gap by 0.52 eV.", "As the Fermi level rises through the gap, the defect's charge goes from +1 to −1. (+1/−1) lies 1.16 eV above the valence-band top and 0.26 eV below the conduction-band bottom. It takes more than one electron at once, but there the charge 0 lies 0.01 eV higher, so near that a negative U isn't shown.", "Counting from the valence-band top, the study from r²SCAN+rVV10's energies, in the same gap, has (+1/0) at 1.06 eV; (0/−1) at 1.17 eV.", "At a charge of +1, it has 4 Ca at 2.34 Å, where Bi had 9 Ca at 3.22 to 3.35 Å (of which 5 Ca are now 3.92 to 4.73 Å away), and lies 1.3 Å off the site. At a charge of −1, it has 4 Ca at 2.17 to 2.33 Å, where Bi had 9 Ca at 3.22 to 3.35 Å (of which 5 Ca are now 3.63 to 4.80 Å away), and lies 1.6 Å off the site, and one Ca atom has moved 1.5 Å towards the defect's site."]}, "run_times": {"this_property": ["Our DFT code, r²SCAN single point, 2 runs (7 atoms): 5 s (75 k-points) and 6 s (243 k-points) on 4 vCPUs (AMD EPYC).", "Our DFT code, r²SCAN single point with band energies, 4 runs (7 atoms): from 5 s (75 k-points, bands at 12 k-points) to 8 s (75 k-points, bands at 39 k-points) on 4 vCPUs (AMD EPYC), summing to 25 s.", "Our DFT code, HSE06 single point with band energies (7 atoms, 147 k-points, bands at 3 k-points): 61 s on 16 vCPUs (AMD EPYC).", "Our DFT code, r²SCAN DFPT Γ-point phonons, permittivity and Born charges with their ground state (7 atoms, 147 k-points, 1,176-point k-mesh for the density and further k-points of its own for the field's response): 82 s on 16 vCPUs (AMD EPYC).", "Our DFT code, r²SCAN DFPT Γ-point phonons with their ground state (7 atoms, 512 k-points): 41 s on 16 vCPUs (AMD EPYC).", "pydefect, finite-size charge corrections, 10 runs: 2 to 3 s each on 4 vCPUs, summing to 25 s.", "Its runs, timed or not, include those on the perfect crystal, and the semilocal search for the defect's structures."]}}